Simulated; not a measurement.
{"formula": "CeO", "space_group": "Fm-3m", "property": "relaxed structure and formation energy", "method": {"name": "r²SCAN+U (U = 1 eV on Ce)", "program": "dft", "known_error": "On oxides and halides of Ce and uranium in our tests, it missed measured formation enthalpies by 0.04 eV per atom on average."}, "notes": ["A learned potential took the relaxation's first steps, and DFT finished it. No distortion of lower symmetry was looked for, except any that an order of spins or orbitals brings, so the crystal may be unstable against one.", "The hull is built from a list of measured and predicted phases of these elements, in the same method. Most of those were relaxed by a learned potential and then loosely by DFT, which in a few left the potential's cell as it was.", "The energies of the metals with a U, and of O₂, F₂ and Cl₂, each have a shift that is fitted to measured formation enthalpies.", "The states at the Fermi level are averaged over about 0.1 eV.", "The formation energy is relative to Ce's fitted energy and O₂'s fitted energy.", "Our list of phases has no other structure of this formula, so none was compared.", "The electrons with a U may settle in several states, and this is the lowest that a search found in this cell. The moment on Ce is the spin alone, without the orbital moment, which opposes the spin and is usually larger.", "r²SCAN+U can choose the wrong magnetic order, or give one to a crystal that really has none."], "caution": "Some of these results are doubtful; see the notes after them.", "values": {"formation_energy_eV_per_atom": -3.168, "energy_above_hull_meV_per_atom": 0, "band_gap_eV": 0.0, "states_at_fermi_level_per_eV_per_atom": 0.47, "unenhanced_sommerfeld_coefficient_mJ_per_K2_per_mol_of_atoms": 1.1, "density_g_per_cm3": 7.99, "volume_Å3_per_atom": 16.23, "magnetic_order": "antiferromagnetic", "kind_of_order_is_decided_in_this_method": true, "net_moment_μB_per_formula_unit": 0.0, "dimensions_of_bonding": 3, "is_polar": false, "nearest_neighbours_Å": {"Ce–O": 2.53}, "neighbours": {"Ce": "6 O at 2.53 Å [CeO₆ octahedron]", "O": "6 Ce at 2.53 Å"}, "shortest_distances_of_other_pairs_Å": {"Ce–Ce": 3.58}, "lowest_mixture_of_other_formulas": [{"formula": "Ce2O3", "space_group": "Ia-3", "share_of_atoms": 0.833, "formation_energy_eV_per_atom": -3.795, "structure_is_from": "the Materials Project"}, {"formula": "Ce", "share_of_atoms": 0.167}], "energy_above_that_mixture_meV_per_atom": -5}, "measured": ["Measured: density 7.9 g/cm³."], "structure": {"cell": {"a": 5.064}, "sites": [["Ce", "4a", 0, 0, 0], ["O", "4b", 0.5, 0.5, 0.5]], "relaxed_in": "r²SCAN+U (U = 1 eV on Ce)", "before_relaxation": {"source": "a calculated one from the Materials Project", "space_group": "Fm-3m", "cell": {"a": 4.966}, "sites": [["Ce", "4a", 0, 0, 0], ["O", "4b", 0.5, 0.5, 0.5]]}}, "notes_on_the_results": {"notes": ["Through its 6 O, Ce shares edges with 12 Ce, and corners with 6 Ce (Ce–O–Ce 180°).", "The relaxed crystal is itself among the listed phases, one from the Materials Project, and the Materials Project or the COD lists a sample in its space group.", "The lowest calculated mixture of competing phases rests on the fitted energy of Ce, with which that metal's compounds are usually off by 0.1 eV for each of its atoms, and seldom by over 0.3. Alloys and other metal-rich compounds of Ce are left out in r²SCAN+U, and one of them might lower the mixture.", "Occupations of the f shells' natural orbitals, out of 1 for each spin, with U = 1 eV on Ce: Ce, majority 0.92, 0.04 × 3, 0.01 × 3 and minority 0.03 × 2, 0.02 × 2, 0.01 × 3.", "The crystal comes out as a metal with its U, which suits insulators: a U favours moments, and an order of charges or orbitals that would open a gap can be missed."]}, "run_times": {"relaxation_and_ground_state": ["r²SCAN+U single point, 11 runs: from 3 s (2 atoms, 9×9×9 k-mesh, light settings) to 18 s (8 atoms, 256 k-points, spin-polarised, light settings) on 4 vCPUs, summing to 1.7 min.", "r²SCAN+U single point (8 atoms, 2,048 k-points, spin-polarised): 35 s on 16 vCPUs (AMD EPYC).", "r²SCAN+U search for the lowest filling of the orbitals, 2 runs (spin-polarised, light settings): 3 s (2 atoms, 4×4×4 k-mesh) and 5 s (8 atoms, 16 k-points) on 4 vCPUs.", "r²SCAN+U relaxation, 2 runs (2 atoms, spin-polarised): 28 s (19×19×19 k-mesh, 2 steps) and 30 s (14×14×14 k-mesh, 6 steps) on 4 vCPUs (AMD EPYC).", "r²SCAN+U relaxation (4 atoms, 4,096 k-points, spin-polarised, 5 steps): 83 s on 16 vCPUs (AMD EPYC).", "r²SCAN+U single point with band energies (8 atoms, 2,048 k-points, bands at 153 k-points, spin-polarised): 31 s on 16 vCPUs (AMD EPYC).", "Together these used 51 vCPU-minutes."]}}